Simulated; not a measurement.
{"formula": "YGeS3", "space_group": "P2_1/c", "property": "band gap under pressure", "method": {"name": "r²SCAN, from cells of slightly less and more volume with the shape and atoms relaxed, at 0 K", "program": "dft", "known_error": "In our tests of r²SCAN on nine mostly stiff crystals without moments, the gap's dE/d ln V was on average 1.0 eV from the measured one and its dE/dP 7 meV per GPa, though a soft crystal's error per GPa can be many times that."}, "notes": ["The remaining notes are on the crystal's structure and ground state.", "The gap in r²SCAN is typically 20 to 30% too narrow, by our tests."], "caution": "Some of these results are doubtful; see the notes after them.", "values": {"gap_slope_with_pressure_meV_per_GPa": -29.6, "gap_slope_with_log_volume_eV": 1.15, "least_direct_gap_slope_with_log_volume_eV": 1.48, "hydrostatic_bulk_modulus_GPa": 38.8}, "structure": {"cell": {"a": 6.556, "b": 7.114, "c": 11.423, "beta": 123.08}, "sites": [["Y", "4e", 0.2056, 0.1228, 0.2579], ["Ge", "4e", 0.1508, 0.6104, 0.0683], ["S", "4e", 0.0752, 0.1682, 0.9188], ["S", "4e", 0.277, 0.6977, 0.9326], ["S", "4e", 0.4275, 0.03, 0.7632]], "relaxed_in": "r²SCAN", "starting_structure": "a calculated one from the Alexandria database"}, "ground_state": {"method": "r²SCAN", "program": "dft", "energy_above_hull_meV_per_atom": 65, "band_gap_eV": 2.22, "magnetic_order": "none"}, "notes_on_the_results": {"notes": ["With 2% less and more volume (steps of 0.02 in ln V), and the shape and atoms relaxed, the pressure changes by +0.81 and −0.74 GPa, which is a bulk modulus of 38.8 GPa. Each 1% of volume changes a by 0.21%, b by −0.06% and c by 0.84%, and the angles too.", "The r²SCAN gap changes by −22 meV when squeezed and by +24 meV when stretched, so dE/d ln V is 1.15 eV and dE/dP is −29.6 meV per GPa.", "The least direct gap changes by −29 meV when squeezed and by +30 meV when stretched, so its dE/d ln V is 1.48 eV and its dE/dP is −38.2 meV per GPa.", "Its elastic constants didn't settle whether the structure is mechanically stable, and these results are for it with its symmetry kept."]}, "run_times": {"this_property": ["r²SCAN relaxation in a fixed cell, 9 runs (20 atoms, 96 k-points): from 11 s (1 step) to 29 s (6 steps) on 16 vCPUs (AMD EPYC), summing to 2.9 min.", "r²SCAN single point with band energies, 3 runs (20 atoms, 24 k-points, bands at 37 k-points): 6 to 10 s each on 16 vCPUs (AMD EPYC), summing to 24 s.", "Together these used 53 vCPU-minutes."]}}